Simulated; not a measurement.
{"formula": "La3Cu4As4O2", "space_group": "I4/mmm", "property": "plasma frequency and Fermi velocity", "method": {"name": "r²SCAN", "program": "The DFT code and BoltzTraP2 26.3.1", "known_error": "In our tests on 28 metals, its plasma frequencies missed the measured ones by 13% in the median and were mostly too high, most of all in the magnets Fe and FeSn, at 1.7 and 2.6 times the measured."}, "notes": ["BoltzTraP2 interpolated the bands from 572 irreducible k-points. The sums over the Fermi surface are at 300 K, without spin–orbit coupling. The plasma frequency is Drude's, unscreened. All electrons are taken to have one mean free path λ, which isn't calculated. Correlations that make electrons heavier are left out."], "values": {"plasma_frequency_eV": 2.55, "rms_fermi_velocity_1e5_m_per_s": 4.68, "resistivity_times_mean_free_path_1e-16_ohm_m2": 38.2, "lowest_plasma_frequency_eV": 0.57, "highest_plasma_frequency_eV": 3.1, "resistivity_times_mean_free_path_along_best_axis_1e-16_ohm_m2": 26.2, "resistivity_times_mean_free_path_along_worst_axis_1e-16_ohm_m2": 468}, "structure": {"cell": {"a": 4.107, "c": 27.975}, "sites": [["La", "2a", 0, 0, 0], ["La", "4e", 0, 0, 0.2932], ["Cu", "8g", 0, 0.5, 0.0968], ["As", "4e", 0, 0, 0.1429], ["As", "4e", 0, 0, 0.4537], ["O", "4d", 0, 0.5, 0.25]], "relaxed_in": "r²SCAN", "starting_structure": "a calculated one, made by putting other elements into a structure from the Materials Project or the Crystallography Open Database and relaxing it with the learned potential PET-OMat"}, "ground_state": {"method": "r²SCAN", "program": "dft", "energy_above_hull_meV_per_atom": 0, "magnetic_order": "none"}, "notes_on_the_results": {"notes": ["The plasma frequency is 3.10 eV in the ab plane and 0.57 along c, with a root mean square of 2.55. On their own k-mesh, these sums have 0.21 states per eV and atom at the Fermi level.", "The resistivity times λ is 26.2 × 10⁻¹⁶ Ω m² in the ab plane and 468 along c, with a harmonic mean of 38.2."]}, "run_times": {"this_property": ["r²SCAN single point with band energies (13 atoms, 200 k-points, bands at 45 k-points): 28 s on 4 vCPUs (AMD EPYC).", "r²SCAN single point with band energies, 6 runs (13 atoms, 200 k-points): from 14 s (bands at 106 k-points) to 36 s (bands at 572 k-points) on 16 vCPUs (AMD EPYC), summing to 2.9 min.", "BoltzTraP2, band interpolation and Boltzmann transport, 4 runs (13 atoms, 5 bands): from 2 s (45 irreducible k-points) to 4 s (572 irreducible k-points) on 4 vCPUs (Intel Xeon), summing to 11 s.", "Together these used 49 vCPU-minutes."]}}